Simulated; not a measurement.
{"formula": "BaAg2SnF8", "space_group": "P2/m", "property": "relaxed structure and formation energy", "method": {"name": "r²SCAN", "program": "dft", "known_error": "On oxides and halides in our tests, it missed measured formation enthalpies by 0.07 eV per atom and volumes by 1% on average. Its competing phases and elements may have used any of our builds. Put on one zero, their energies agreed within 0.13 meV per atom in nine of ten, but about one magnetic run in fifty ended in another state."}, "notes": ["A learned potential took the relaxation's first steps, and DFT finished it. No distortion of lower symmetry was looked for, except any that an order of spins or orbitals brings, so the crystal may be unstable against one.", "The values with spin–orbit coupling rest on a further run, with no atom moved. All the others leave it out.", "The hull is built from a list of measured and predicted phases of these elements, in the same method. Most of those were relaxed by a learned potential and then loosely by DFT, which in a few left the potential's cell as it was.", "In our tests the cohesive energies of 22 transition metals missed by 0.4 eV per atom on average, and a compound carries its elements' errors in proportion.", "A label such as F1 counts that element's sites, in the structure's order.", "Our list of phases has no other structure of this formula, so none was compared.", "r²SCAN puts Cu's and Ag's filled d levels too high, so such a compound's gap is typically 1 to 2 eV too narrow, and can close."], "values": {"formation_energy_eV_per_atom": -2.56, "energy_above_hull_meV_per_atom": 73, "cohesive_energy_eV_per_atom": 4.07, "band_gap_eV": 1.99, "gap_is_direct": true, "least_direct_gap_eV": 1.99, "density_g_per_cm3": 5.38, "volume_Å3_per_atom": 16.03, "magnetic_order": "none", "formation_energy_with_spin_orbit_eV_per_atom": -2.556, "band_gap_with_spin_orbit_eV": 1.93, "least_direct_gap_with_spin_orbit_eV": 1.93, "dimensions_of_bonding": 3, "is_polar": false, "nearest_neighbours_Å": {"Sn–F": 1.97, "Ag–F": 2.38, "Ba–F": 2.61}, "neighbours": {"Ag": "6 F (2 at 2.38, 2 at 2.52 and 2 at 2.57 Å) [2 more F at 3.03 Å]", "Ba": "8 F (2 at 2.61, 2 at 2.68 and 4 at 2.75 Å)", "Sn": "6 F (2 at 1.97 and 4 at 1.99 Å) [SnF₆ octahedron, angles 83 to 97°]", "F1": "2 Ag at 2.38 Å and 2 Ba at 2.61 and 2.68 Å", "F2": "1 Sn at 1.97 Å and 2 Ag at 2.52 Å", "F3": "1 Sn at 1.99 Å, 1 Ag at 2.57 Å and 1 Ba at 2.75 Å"}, "shortest_distances_of_other_pairs_Å": {"Ag–Ba": 3.86, "Ag–Sn": 3.87, "Ag–Ag": 3.89, "Ba–Sn": 3.91}, "lowest_mixture_of_other_formulas": [{"formula": "BaSnF6", "space_group": "R-3", "share_of_atoms": 0.667, "formation_energy_eV_per_atom": -3.37, "structure_is_from": "the Materials Project"}, {"formula": "AgF", "space_group": "P6_3/mmc", "share_of_atoms": 0.333, "formation_energy_eV_per_atom": -1.159, "structure_is_from": "our own calculations"}], "energy_above_that_mixture_meV_per_atom": 73}, "structure": {"cell": {"a": 4.48, "b": 7.812, "c": 5.542, "beta": 97.31}, "sites": [["Ag", "2i", 0, 0.2487, 0], ["Ba", "1g", 0.5, 0, 0.5], ["Sn", "1h", 0.5, 0.5, 0.5], ["F", "2m", 0.0308, 0, 0.7558], ["F", "2n", 0.1166, 0.5, 0.2816], ["F", "4o", 0.3897, 0.3091, 0.7092]], "relaxed_in": "r²SCAN", "before_relaxation": {"source": "a calculated one from the Alexandria database", "space_group": "P2/m", "cell": {"a": 4.605, "b": 7.902, "c": 5.717, "beta": 95.48}, "sites": [["Ag", "2i", 0, 0.2471, 0], ["Ba", "1g", 0.5, 0, 0.5], ["Sn", "1h", 0.5, 0.5, 0.5], ["F", "2m", 0.0104, 0, 0.7519], ["F", "2n", 0.1352, 0.5, 0.2792], ["F", "4o", 0.3748, 0.3077, 0.7012]]}}, "notes_on_the_results": {"notes": ["Through its 6 F, Ag shares edges with 2 Ag and 2 Ba, and corners with 2 Ba and 4 Sn. Through its 8 F, Ba shares edges with 4 Ag, 2 Ba and 2 Sn, and corners with 4 Ag. Through its 6 F, Sn shares edges with 2 Ba, and corners with 8 Ag.", "The formation energy is relative to fcc Ag, bcc Ba, grey Sn and F₂ molecules.", "The AgF in the mixture lies 20 meV per atom below a measured form, which is in space group Fm-3m (COD 9008598).", "No moments survive from a start with parallel spins.", "The band gap is direct, at Γ."]}, "run_times": {"relaxation_and_ground_state": ["The learned potential PET-MAD, first guess at the structure, which DFT may not use (12 atoms): 14 s on 4 vCPUs (AMD EPYC).", "r²SCAN single point, 3 runs (12 atoms): from 10 s (36 k-points) to 28 s (216 k-points) on 4 vCPUs (AMD EPYC), summing to 54 s.", "r²SCAN relaxation (12 atoms, 48 k-points, 5 steps): 20 s on 4 vCPUs (AMD EPYC).", "r²SCAN single point with band energies (12 atoms, 48 k-points, bands at 128 k-points): 9 s on 16 vCPUs (AMD EPYC).", "r²SCAN single point with band energies (12 atoms, 48 k-points, bands at 5 k-points): 12 s on 4 vCPUs (AMD EPYC).", "r²SCAN+SOC single point with band energies (12 atoms, 36 k-points, bands at 13 k-points): 15 s on 16 vCPUs (AMD EPYC).", "Together these used 13 vCPU-minutes."]}}